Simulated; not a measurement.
{"formula": "K4Er(P3O9)2Cl·3H2O", "space_group": "P6_3/m", "property": "relaxed structure and formation energy", "method": {"name": "r²SCAN", "program": "our DFT code", "known_error": "On compounds of trivalent lanthanides with 4f in the core in our tests, it missed measured volumes by 1.5% and five formation enthalpies by 0.1 eV per atom on average. Its competing phases and elements may have used any of our builds. Put on one zero, their energies agreed within 0.13 meV per atom in nine of ten, but about one magnetic run in fifty ended in another state."}, "notes": ["A learned potential took the relaxation's first steps, and DFT finished it. No distortion of lower symmetry was looked for, except any that an order of spins or orbitals brings, so the crystal may be unstable against one.", "The hull is built from a list of measured and predicted phases of these elements, in the same method. Most of those were relaxed by a learned potential and then loosely by DFT, which in a few left the potential's cell as it was.", "A label such as K1 counts that element's sites, in the structure's order.", "Our list of phases has no other structure of this formula, so none was compared.", "Er is calculated as trivalent, with its 4f electrons held in the core, so their moment and levels are left out. Its PAW file is pslibrary's, regenerated with an added f projector that was set by agreement with VASP.", "Holding 4f in the core leaves false steps in formation energy from one lanthanide to the next. In our tests against measurement, and relative to La₂O₃, the sesquioxides in plain r²SCAN are bound too weakly by 0.4 eV for each Pr, 0.25 for Nd and 0.1 for Sm, and too strongly by up to 0.1 for Tb to Er and 0.2 for Tm. Gd's and Lu's, with 4f in the valence, are 0.15 and 0.2 too weak on that scale. The steps are smaller in alloys. The energy above the hull mostly cancels these steps. A frozen 4f shell overstates the lanthanides' contraction. In our r²SCAN tests against measured cells, insulators' volumes were typically 2% too large with Pr or Nd and 1 to 2% too small with Dy to Tm, against 0.5% too large with Y, La or Lu.", "The gap in r²SCAN is usually too narrow, but the 4f levels that are left out, above all Pr's and Tb's, can really lie inside a wide gap, and make the real one narrower still."], "structure": {"cell": {"a": 9.869, "c": 12.129}, "sites": [["K", "2b", 0, 0, 0], ["K", "6h", 0.3273, 0.0506, 0.25], ["Er", "2c", "1/3", "2/3", 0.25], ["H", "12i", 0.0233, 0.6343, 0.1857], ["P", "12i", 0.197, 0.481, 0.5086], ["O", "6h", 0.0554, 0.5978, 0.25], ["O", "12i", 0.0954, 0.3406, 0.5748], ["O", "12i", 0.1713, 0.6237, 0.5493], ["O", "12i", 0.1922, 0.4771, 0.1145], ["Cl", "2a", 0, 0, 0.25]], "relaxed_in": "r²SCAN", "before_relaxation": {"source": "a calculated one from the Materials Project", "space_group": "P6_3/m", "cell": {"a": 10.032, "c": 12.274}, "sites": [["K", "2b", 0, 0, 0], ["K", "6h", 0.3242, 0.0492, 0.25], ["Er", "2c", "1/3", "2/3", 0.25], ["H", "12i", 0.0334, 0.6382, 0.1855], ["P", "12i", 0.1986, 0.4817, 0.5082], ["O", "6h", 0.0581, 0.596, 0.25], ["O", "12i", 0.099, 0.3427, 0.5748], ["O", "12i", 0.1717, 0.6228, 0.548], ["O", "12i", 0.1934, 0.4759, 0.1143], ["Cl", "2a", 0, 0, 0.25]]}}, "values": {"formation_energy_eV_per_atom": -2.219, "energy_above_hull_meV_per_atom": 23, "band_gap_eV": 5.6, "gap_is_direct": true, "least_direct_gap_eV": 5.6, "density_g_per_cm3": 2.88, "volume_Å3_per_atom": 13.12, "magnetic_order_without_4f_moments": "none", "dimensions_of_bonding": 3, "is_polar": false, "nearest_neighbours_Å": {"H–O": 0.98, "P–O": 1.48, "Er–O": 2.35, "K–O": 2.76, "K–Cl": 3.01}, "neighbours": {"K1": "2 Cl at 3.03 Å and 6 O at 3.14 Å [KCl₂O₆ cube]", "K2": "7 O at 2.76 to 3.08 Å and 1 Cl at 3.01 Å", "Er": "9 O (6 at 2.35 and 3 at 2.47 Å) [ErO₉ tricapped trigonal prism]", "H": "1 O at 0.98 Å, facing 1 O at 1.88 Å (O–H···O 164°)", "P": "4 O (1 at 1.48, 1 at 1.49 and 2 at 1.63 Å)", "O1": "2 H at 0.98 Å (106° apart), 1 Er at 2.47 Å and 1 K at 2.80 Å", "O2": "1 P at 1.48 Å and 2 K at 2.82 and 3.14 Å", "O3": "2 P at 1.63 Å (122° apart) and 1 K at 3.08 Å", "O4": "1 P at 1.49 Å, 1 Er at 2.35 Å and 1 K at 2.76 Å", "Cl": "5 K (3 at 3.01 and 2 at 3.03 Å)"}, "shortest_distances_of_other_pairs_Å": {"K–Er": 3.82}, "lowest_mixture_of_other_formulas": [{"formula": "KH2PO4", "space_group": "Fdd2", "share_of_atoms": 0.359, "formation_energy_eV_per_atom": -1.964, "structure_is_from": "the Materials Project"}, {"formula": "KErP4O12", "space_group": "P2_1/c", "share_of_atoms": 0.346, "formation_energy_eV_per_atom": -2.674, "structure_is_from": "the Materials Project"}, {"formula": "K(H3PO4)(H2PO4)", "space_group": "P2_1/c", "share_of_atoms": 0.205, "formation_energy_eV_per_atom": -1.794, "structure_is_from": "the Materials Project"}, {"formula": "KCl", "space_group": "Fm-3m", "share_of_atoms": 0.051, "formation_energy_eV_per_atom": -2.238, "structure_is_from": "the Materials Project"}, {"formula": "ErPO4", "space_group": "I4_1/amd", "share_of_atoms": 0.038, "formation_energy_eV_per_atom": -3.337, "structure_is_from": "the Materials Project"}], "energy_above_that_mixture_meV_per_atom": 23}, "notes_on_the_results": {"notes": ["Through its 9 O, Er shares corners with 6 P. Through its 4 O, P shares corners with 1 Er and 2 P (P–O–P 122°). That count leaves out K and Cl.", "The formation energy is relative to bcc K, hcp Er (taken without spin, though weak 5d moments would lower that metal by about 20 meV per atom in r²SCAN with 4f frozen), H₂ molecules, black P (measured enthalpies usually start from red P or else from white P, which lies higher), O₂ molecules and Cl₂ molecules.", "The relaxed crystal is itself among the listed phases, one from the Materials Project, and the Materials Project or the COD lists a sample in its space group.", "No moments survive from a start with parallel spins.", "The band gap is direct, at Γ. The valence bands are as high at K, to within 0.01 eV."]}, "run_times": {"relaxation_and_ground_state": ["The learned potential PET-OMat, first guess at the structure, which DFT may not use (78 atoms): 18 s on 4 vCPUs (AMD EPYC).", "Our DFT code, r²SCAN single point, 2 runs (78 atoms): 21 s (48 k-points) and 25 s (18 k-points, spin-polarised) on 16 vCPUs (AMD EPYC).", "Our DFT code, r²SCAN relaxation (78 atoms, 18 k-points, 7 steps): 44 s on 16 vCPUs (AMD EPYC).", "Our DFT code, r²SCAN single point with band energies, 2 runs (78 atoms, 18 k-points): 23 s (bands at 18 k-points) and 42 s (bands at 37 k-points) on 16 vCPUs (AMD EPYC).", "Together these used 43 vCPU-minutes."]}}